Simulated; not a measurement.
{"formula": "VMoS4", "space_group": "P-6m2", "property": "Bader charges", "method": {"name": "r²SCAN+rVV10, with Bader's analysis of the density", "program": "our DFT code", "known_error": "In our tests on over 100 crystals, our DFT code's and VASP's mean charges of an element differed by 0.01 e in the median, and by about 0.3 e at most, in perchlorates, where our DFT code's match a calculation with all the electrons."}, "notes": ["Sites are numbered by element in the order of the structure's list, and are given only where an element's atoms differ by 0.05 e or more.", "A Bader charge is not an oxidation state: in a salt it's usually smaller, and in an alloy it also counts how the atoms share the space.", "Our own script averages the atoms' charges, and gives any maximum of the density on a bond between two like atoms of a non-metal or metalloid to those atoms.", "Electrons between the atoms, as in an electride, count as an atom's unless the density has a maximum there.", "The remaining notes are on the crystal's structure and ground state.", "r²SCAN+rVV10 can give a metal moments that are too large, or that the real one lacks, and can choose the wrong order."], "caution": "The crystal's structure or ground state is in some doubt; see the notes after the results.", "values": {"mean_charges_e": {"V": 1.51, "Mo": 1.31, "S": -0.71}, "charges_of_unlike_sites_e": {"S1": -0.65, "S2": -0.76}, "mean_basin_volumes_Å3": {"V": 8.8, "Mo": 12.4, "S": 21.5}}, "structure": {"cell": {"a": 3.174, "c": 12.288}, "sites": [["V", "1a", 0, 0, 0], ["Mo", "1d", "1/3", "2/3", 0.5], ["S", "2g", 0, 0, 0.3735], ["S", "2h", "1/3", "2/3", 0.1204]], "relaxed_in": "r²SCAN+rVV10", "starting_structure": "a calculated one from the Open Quantum Materials Database"}, "ground_state": {"method": "r²SCAN+rVV10", "program": "our DFT code", "energy_above_hull_meV_per_atom": 7, "magnetic_order": "ferromagnetic", "kind_of_order_is_decided_in_this_method": false}, "notes_on_the_results": {"notes": ["The remaining notes are on the crystal's structure and ground state.", "The magnetic order is undecided, since the lowest states are too close to rank with confidence.", "The ground state's bands, in r²SCAN+rVV10, touch or overlap only slightly, and that functional can close a real gap."]}, "run_times": {"this_property": ["Our DFT code, r²SCAN+rVV10 single point with Bader charges (6 atoms, 1,024 k-points, spin-polarised): 48 s on 4 vCPUs (AMD EPYC)."]}}